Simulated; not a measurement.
{"formula": "Sr13Si14O", "space_group": "C2/m", "property": "relaxed structure and formation energy", "method": {"name": "r²SCAN", "program": "dft", "known_error": "On alloys and other crystals with few anions or none in our tests, it missed measured formation enthalpies by 0.05 eV per atom and volumes by 1.5% on average. Its competing phases and elements may have used one too. Put on one zero, their energies agreed within 0.13 meV per atom in nine of ten, but about one magnetic run in fifty ended in another state."}, "notes": ["A learned potential took the relaxation's first steps, and DFT finished it. No distortion of lower symmetry was looked for, except any that an order of spins or orbitals brings, so the crystal may be unstable against one.", "The hull is built from a list of measured and predicted phases of these elements, in the same method. Most of those were relaxed by a learned potential and then loosely by DFT, which in a few left the potential's cell as it was.", "The states at the Fermi level are averaged over about 0.1 eV.", "A label such as Sr1 counts that element's sites, in the structure's order.", "The formation energy is relative to fcc Sr (ferromagnetic in r²SCAN, unlike the real metal; the moments lower it by about 8 meV per atom), diamond Si and O₂ molecules.", "Our list of phases has no other structure of this formula, so none was compared."], "structure": {"cell": {"a": 22.078, "b": 4.828, "c": 16.876, "beta": 125.16}, "sites": [["Sr", "2a", 0, 0, 0], ["Sr", "4i", 0.31, 0, 0.1115], ["Sr", "4i", 0.3097, 0, 0.3574], ["Sr", "4i", 0.3175, 0, 0.6091], ["Sr", "4i", 0.3484, 0, 0.8845], ["Sr", "4i", 0.4976, 0, 0.1491], ["Sr", "4i", 0.4983, 0, 0.38], ["Si", "4i", 0.0634, 0, 0.3096], ["Si", "4i", 0.0667, 0, 0.5505], ["Si", "4i", 0.0695, 0, 0.7902], ["Si", "4i", 0.1299, 0, 0.2376], ["Si", "4i", 0.1318, 0, 0.9608], ["Si", "4i", 0.1363, 0, 0.4833], ["Si", "4i", 0.1421, 0, 0.725], ["O", "2b", 0, 0.5, 0]], "relaxed_in": "r²SCAN", "before_relaxation": {"source": "a guess, made by putting other elements into another crystal's structure, and relaxing or resizing it with learned potentials", "space_group": "C2/m", "cell": {"a": 21.982, "b": 4.832, "c": 16.825, "beta": 124.99}, "sites": [["Sr", "2a", 0, 0, 0], ["Sr", "4i", 0.3107, 0, 0.1126], ["Sr", "4i", 0.311, 0, 0.3582], ["Sr", "4i", 0.3179, 0, 0.6097], ["Sr", "4i", 0.3466, 0, 0.8839], ["Sr", "4i", 0.4979, 0, 0.1475], ["Sr", "4i", 0.4982, 0, 0.3801], ["Si", "4i", 0.0634, 0, 0.3082], ["Si", "4i", 0.0662, 0, 0.5499], ["Si", "4i", 0.0685, 0, 0.7909], ["Si", "4i", 0.1306, 0, 0.2368], ["Si", "4i", 0.1323, 0, 0.9616], ["Si", "4i", 0.1363, 0, 0.482], ["Si", "4i", 0.1408, 0, 0.7251], ["O", "2b", 0, 0.5, 0]]}}, "values": {"formation_energy_eV_per_atom": -0.697, "energy_above_hull_meV_per_atom": 6, "cohesive_energy_eV_per_atom": 3.97, "band_gap_eV": 0.0, "states_at_fermi_level_per_eV_per_atom": 0.35, "unenhanced_sommerfeld_coefficient_mJ_per_K2_per_mol_of_atoms": 0.82, "density_g_per_cm3": 3.5, "volume_Å3_per_atom": 26.26, "magnetic_order": "none", "dimensions_of_bonding": 3, "is_polar": false, "nearest_neighbours_Å": {"Si–Si": 2.37, "Sr–O": 2.41, "Sr–Si": 3.23}, "neighbours": {"Sr1": "2 O at 2.41 Å (180° apart) and 4 Si at 3.33 Å", "Sr2 and Sr3": "7 Si at 3.23 to 3.35 Å and 4 Sr at 3.81 to 4.02 Å", "Sr4": "7 Si at 3.23 to 3.34 Å and 6 Sr at 3.76 to 3.98 Å", "Sr5": "1 O at 2.74 Å, 5 Si (2 at 3.38, 2 at 3.39 and 1 at 3.72 Å) and 4 Sr (2 at 3.65, 1 at 3.72 and 1 at 3.75 Å)", "Sr6": "1 O at 2.55 Å, 8 Si at 3.28 to 3.40 Å and 7 Sr at 3.51 to 3.89 Å", "Sr7": "12 Si at 3.35 to 3.50 Å and 6 Sr at 3.89 to 4.02 Å", "Si1, Si2 and Si3": "3 Si at 2.37 to 2.41 Å and 6 Sr at 3.24 to 3.37 Å", "Si4 and Si5": "1 Si at 2.37 to 2.39 Å and 8 Sr at 3.23 to 3.40 Å", "Si6 and Si7": "2 Si at 2.38 to 2.41 Å (113 to 115° apart) and 7 Sr at 3.26 to 3.72 Å", "O": "6 Sr (2 at 2.41, 2 at 2.55 and 2 at 2.74 Å) [OSr₆ octahedron, uneven bonds]"}, "lowest_mixture_of_other_formulas": [{"formula": "SrSi", "space_group": "Cmcm", "share_of_atoms": 0.804, "formation_energy_eV_per_atom": -0.547, "structure_is_from": "the Materials Project"}, {"formula": "SrSi2", "space_group": "P4_132", "share_of_atoms": 0.134, "formation_energy_eV_per_atom": -0.424, "structure_is_from": "the Materials Project"}, {"formula": "Sr2SiO4", "space_group": "P2_1/c", "share_of_atoms": 0.062, "formation_energy_eV_per_atom": -3.296, "structure_is_from": "the Materials Project"}], "energy_above_that_mixture_meV_per_atom": 6}, "notes_on_the_results": {"notes": ["The relaxed crystal is itself among the listed phases, one built by analogy with a form of Sr₁₃Al₆Si₈O.", "No moments survive from a start with parallel spins."]}, "run_times": {"relaxation_and_ground_state": ["The learned potential PET-MAD, first guess at the structure, which DFT may not use (28 atoms): 13 s on 4 vCPUs (AMD EPYC).", "r²SCAN single point, 4 runs (28 atoms): from 7 s (48 k-points, light settings) to 22 s (120 k-points) on 16 vCPUs (AMD EPYC), summing to 52 s.", "r²SCAN relaxation (28 atoms, 54 k-points, 6 steps): 22 s on 16 vCPUs (AMD EPYC).", "r²SCAN single point with band energies (28 atoms, 81 k-points, bands at 114 k-points): 40 s on 16 vCPUs (AMD EPYC).", "Together these used 31 vCPU-minutes."]}}